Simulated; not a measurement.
{"step": "Rh(CH2CHCHCH2)(Cp)* → Rh(Cp)* + CH2CHCHCH2*", "covered_by": "H*, 20 in the cell, or 12.7 a nm²", "abbreviations": {"Cp": "cyclopentadienyl, C5H5"}, "face": "Rh(111)", "about": "Part of a network of reactions for the thermal atomic layer deposition of Rh on itself. The slab was cut from the crystal at rev-vdW-DF2's lattice (a = 3.811 Å), and is 6.6 Å thick, with its lowest 50% of atoms held. In rev-vdW-DF2's tests of this slab with Cl, CO and an adatom, a finer k-mesh than the energies' moved an energy of adsorption by up to 0.01 eV (0.6%), a wider cell (where the site was the same) by 0.04 eV (2.1%), and more held layers by 0.06 eV (3.0%), where the percentages are of those energies' mean size. The clean slab has no moment in rev-vdW-DF2, but r²SCAN+rVV10 has a magnetic state that is 3 meV an atom lower, which isn't used.", "method": "Plane-wave PAW DFT in our DFT code. rev-vdW-DF2 made the structures and vibrations, from starts that learned potentials proposed, and r²SCAN+rVV10, optB88-vdW and RPBE are single points on those structures. optB88-vdW is close kin to rev-vdW-DF2, so their agreement shows little. RPBE has no dispersion, so it binds large fragments too weakly, to the slab and to each other. A star marks what is adsorbed. Energies are electronic, with no zero-point energy unless they say so. PET-MAD ran with D3 dispersion. The slab is Rh100, with its lowest 50 atoms held, in a cell of 1.57 nm² by 25 Å, with a dipole correction. Its k-mesh is 2×2 shifted for structures and 3×3 for energies, which are extrapolated from a Gaussian smearing of 0.2 eV. Each energy had a search for lower electronic states. rev-vdW-DF2's also tested for a magnet, and the other methods have spin only where it found one. In a bond or a structure the slab's atoms are marked (s) and the layer's (l), and z is from the slab's highest atom under the layer alone. Atoms count as bonded within 1.22 times the sum of their covalent radii plus 0.1 Å, and hollows of different stacking aren't told apart. Wavenumbers are with the slab held still, so by the reduced mass the stretch of a bond to one of its atoms is too low, by up to about half where that atom is much the lighter. The layer is held still too, so the stretch of a heavy atom's bond to one of its light atoms can be several times too low. The layer's copies are spectators, and whatever the equation names is added to them. Every structure has that same count, which stay whole on the slab but are arranged anew, and its energy is taken against the layer alone, as its own search arranged it, which needn't be the lowest way. What is added can squeeze the spectators into the rest of a small cell, which can cost more than on a wide face at this coverage. Only a metal atom that is added, bare or in a complex, may bond to spectators, and not if one of its ligands is their like. Any other bond to one counts as another species, and so as another step. Whether such a layer would form, or last at a process's temperature, isn't tested here. Each reactant and product is at its lowest found, in a cell of its own with the whole layer. But Rh(CH2CHCHCH2)(Cp)* was sought by landing the free molecule, so a lower form may lie behind a barrier. A path may pass through such a form, and the values still count from the given one.", "the_layer_alone_in_rev-vdW-DF2": {"copies_by_their_bonds": {"H to 3 Rh": 20}}, "search": "The learned potential PET-MAD began 32 scans, tried tops in 176 further arrangements of the spectators, and refined the lowest. DFT tried 3 of its lowest paths, and a lower one may exist. Moves between sites, of the spectators too, are taken to be faster than the step.", "known_errors": ["Against 15 barriers of small molecules on Ru, Rh, Ir and NiAl, derived from measurements (three are those of functionals that match molecular beams, one of them RPBE), the mean absolute error was 0.41 eV (46% of the mean size) in rev-vdW-DF2, 0.50 (55%) in r²SCAN+rVV10, 0.35 (39%) in optB88-vdW and 0.16 (18%) in RPBE. On average rev-vdW-DF2 put the 7 from the gas 0.56 eV (77%) too low, the 5 splittings on the surface 0.29 eV (31%) too low and the 3 recombinations 0.28 eV (22%) too high. In rev-vdW-DF2, 29 differences between them of over 0.2 eV (0.87 on average) were 58% off, and 86% had the right sign. So rev-vdW-DF2 missed our pass mark (0.2 eV and 25%, with differences under 50% off and 85% right in sign). RPBE met it. Trends between faces are barely tested. No measured case had a halogen, a precursor or a large ligand, or was on Mo or a silicide.", "In all 26 whole reactions that were checked against tabulated enthalpies (of metal halides, carbonyls and RuO₄), all four methods put the way from the gaseous precursor to the film too far uphill, by a mean 1.6 to 1.9 eV a molecule (47% to 57% of the mean size). Their spread doesn't show this error, and how it's shared among the steps is unknown.", "That check is of clean faces. Among spectators only two values were checked, water's binding among O on Ru and CO's barrier to burning among O on Rh (with 0.44 of a layer, against the measured 0.5), and the mean absolute error was 0.18 eV (20% of the mean size) in rev-vdW-DF2, 0.33 (37%) in r²SCAN+rVV10, 0.18 (21%) in optB88-vdW and 0.27 (30%) in RPBE. These are too few for a pass.", "A lower arrangement may exist. A fragment that is no step's reactant has seldom had such a start.", "Of 161 random states and tops on covered faces, a search twice as long from another seed found one lower by over 0.1 eV for 29 (18%), by 1.12 eV at most, and only a higher one for 25. It found one for 1 of the 2 that had none.", "In 14 random cases with no spin in the narrower cells, VASP's r²SCAN+rVV10 gave the saddles' heights over their two ends within 0.008 eV of this program's on average (1.0% of their mean size), and 0.04 eV at worst."], "outcome": "In DFT a rough band between a minimum of the reactants and one of the products showed no saddle above both, so the top is the highest minimum on it.", "top_above_the_reactants_eV": {"covered": {"rev-vdW-DF2": 1.64, "r²SCAN+rVV10": 1.81, "optB88-vdW": 1.48, "RPBE": 1.19, "range": "0.62 eV, 41% of their mean size (0.33 eV without RPBE)"}, "clean": {"rev-vdW-DF2": 0.64, "r²SCAN+rVV10": 0.7, "optB88-vdW": 0.53, "RPBE": 0.57}}, "top_above_the_free_molecule_eV": {"covered": {"rev-vdW-DF2": -0.31, "r²SCAN+rVV10": -0.51, "optB88-vdW": -0.48, "RPBE": 1.63, "range": "2.14 eV, 292% of their mean size (0.20 eV without RPBE)", "signs": "differ, but only by RPBE's"}, "clean": {"rev-vdW-DF2": -2.2, "r²SCAN+rVV10": -2.59, "optB88-vdW": -2.27, "RPBE": 0.0}}, "rise_of_the_top_from_the_clean_face_eV": {"rev-vdW-DF2": 1.89, "r²SCAN+rVV10": 2.08, "optB88-vdW": 1.79, "RPBE": 1.63, "range": "0.45 eV, 24% of their mean size (0.29 eV without RPBE)", "signs": "agree"}, "entrance": "PET-MAD pressed the molecule through the layer onto the slab and lifted it off in several ways, and DFT relaxed only the highest point of the lowest one or two, with the height of its centre held and springs that keep its bonds from stretching far, which can raise it. A point whose layer then moved by over 0.8 Å is passed over, so the easiest way in may be lower. It lay 3.2 Å from the slab, and at -0.41 eV against the free molecule in rev-vdW-DF2. So no clear barrier over the gas was seen, but the potential may hide one further in.", "rates": {"about": "By transition-state theory, at kT/h over the highest in free energy of the top and the two sides, with no tunnelling, diffusion or count of equivalent paths. Where two fragments meet, a constant is per site, and is to be multiplied by both coverages. The adsorbate's atoms vibrate harmonically on a rigid slab, with imaginary modes and those under 50 cm⁻¹ raised to that, which understates the entropy of what is loosely bound. They leave out the layer's own vibrations and the entropy of its arrangements. The products apart have no energy here, so no rise to them is counted.", "°C": [200, 300, 400], "forward": {"rev-vdW-DF2_zero_point_change_to_the_top_eV": -0.08, "rev-vdW-DF2_prefactor_over_the_top_at_300_°C_per_s": "8.2e+15", "log10_rate_constant_per_s": {"rev-vdW-DF2": [-0.9, 2.2, 4.4], "r²SCAN+rVV10": [-2.7, 0.7, 3.1], "optB88-vdW": [0.8, 3.6, 5.6], "RPBE": [3.9, 6.2, 7.8], "range": [6.6, 5.5, 4.7], "range_without_RPBE": [3.5, 2.9, 2.5]}}, "from_the_gas": {"about": "Of an ideal gas that is trapped at every collision, and then either leaves or takes this step, on 15 sites a nm². It assumes a free way to where the path begins, which may be a ready hole in the layer, so the real chance may be orders of magnitude lower.", "collisions_per_site_and_s_at_10_Pa": [5400.0, 4900.0, 4500.0], "log10_chance_per_collision_if_the_way_in_is_free": {"rev-vdW-DF2": [0.0, -0.1, -0.2], "r²SCAN+rVV10": [0.0, 0.0, 0.0], "optB88-vdW": [0.0, 0.0, 0.0], "RPBE": [-19.6, -16.5, -14.2], "range": [19.6, 16.5, 14.2], "range_without_RPBE": [0.0, 0.1, 0.2]}}}, "in_rev-vdW-DF2": {"apart": {"Rh(CH2CHCHCH2)(Cp)*": "Rh to 3 Rh; C to 1 Rh (×4)"}, "along_the_path": {"before": {"eV_against_the_top_on_the_structures_mesh": -1.61, "parting_Rh1–C9_Å": 2.19, "bonded": "Rh to 3 Rh; C to 1 Rh (×4)"}, "top": {"eV_against_the_top_on_the_structures_mesh": 0.0, "parting_Rh1–C9_Å": 5.16, "bonded": "Rh to 4 Rh; C to 1 Rh (×4)"}, "after": {"eV_against_the_top_on_the_structures_mesh": 0.0, "parting_Rh1–C9_Å": 5.16, "bonded": "Rh to 4 Rh; C to 1 Rh (×4)"}}, "at_the_top": {"bonds_to_the_slab_Å": {"Rh1–Rh(s)": [2.46, 2.48, 2.81, 3.09], "C12–Rh(s)": [2.22], "C16–Rh(s)": [2.17], "C18–Rh(s)": [2.12], "C20–Rh(s)": [2.23]}, "own_bonds_Å": {"C2–C5": 1.34, "C5–C7": 1.46, "C7–C9": 1.34, "Rh1–C14": 2.02, "C12–C14": 1.48, "C14–C16": 1.48, "C16–C18": 1.48, "C12–C20": 1.43, "C18–C20": 1.47}, "bader_charge_e": -0.03, "bader_charges_e": {"Rh1": 0.12, "C2": -0.05, "C5": -0.01, "C7": -0.01, "C9": -0.05, "C12": -0.07, "C14": -0.1, "C16": -0.08, "C18": -0.07, "C20": -0.08}, "work_function_eV": {"the_layer_alone": 5.44, "with_it": 4.66}, "wavenumbers_cm-1": "21 34 39 48 66 82 92 94 107 134 169 184 225 293 306 363 370 480 499 563 594 721 752 760 795 819 846 868 892 893 900 913 924 934 973 983 986 1002 1039 1043 1078 1182 1231 1253 1274 1312 1325 1338 1392 1420 1592 1631 2669 3034 3034 3043 3047 3054 3066 3078 3102 3126 3134", "to_the_nearest_spectators_Å": ["C12–H(l) 2.43", "H21–H(l) 2.48", "C18–H(l) 2.48"], "structure_Å": "Rh1 0.00 0.00 1.95; C2 7.06 -1.03 3.68; H3 7.91 -1.69 3.82; H4 6.13 -1.50 3.34; C5 7.15 0.29 3.91; H6 8.12 0.69 4.22; C7 6.09 1.29 3.75; H8 6.42 2.33 3.80; C9 4.79 1.04 3.56; H10 4.07 1.85 3.44; H11 4.39 0.02 3.52; C12 -0.49 -2.96 2.42; H13 0.46 -3.28 2.83; C14 -1.02 -1.59 2.64; H15 -0.79 -1.15 3.65; C16 -2.44 -1.65 2.22; H17 -3.16 -0.93 2.61; C18 -2.84 -3.07 2.09; H19 -3.74 -3.42 2.61; C20 -1.59 -3.85 2.19; H21 -1.58 -4.91 2.45; Rh(s) 0.80 -1.14 -0.10; Rh(s) -0.57 1.20 -0.12; Rh(s) 2.10 1.17 0.01; Rh(s) -1.90 -1.10 0.19; Rh(s) -0.57 -3.45 0.25; Rh(s) -3.22 -3.42 0.03; H(l) 0.89 -4.33 0.95; H(l) -0.54 -6.59 0.95; H(l) -4.64 -4.28 0.90"}}, "notes": ["On the clean face, the reactants are still whole on both sides of the saddle, so it only changes how they're bound.", "In RPBE the reactant lies above the free molecule at this structure, so barriers and rates from that state mean little there."], "doubts": ["Some of these results are doubtful; see the notes after them."], "notes_on_the_results": {"doubts": ["Rh(CH2CHCHCH2)(Cp)* has a ring that lies on the surface, and holds its Rh by only one carbon, so it's well on the way to splitting.", "In rev-vdW-DF2 1 of 6 starts of Rh(CH2CHCHCH2)(Cp)* didn't stay as they were. The lowest of those became Rh(CH2CHCHCH2)* + (Cp)*, 0.46 eV above the given state, which may be short-lived.", "Rh(CH2CHCHCH2)(Cp)* on the clean face has a ring that lies on the slab, and holds its Rh by only one carbon, so it's well on the way to splitting.", "In rev-vdW-DF2 2 of 5 starts of Rh(CH2CHCHCH2)(Cp)* on the clean face didn't stay as they were. The lowest of those became Rh(CH2CHCHCH2)* + (Cp)*, 0.44 eV below the given state, which may be short-lived."]}, "run_times": ["a search for a fragment's layers with the learned potential PET-MAD (137 atoms): 1,607 s on 16 vCPUs (AMD EPYC).", "anneals by molecular dynamics, and relaxations with a learned potential, and not DFT (120 atoms): 125 s on one shared H100.", "relaxations with a learned potential, and not DFT (120 atoms): 1 s on one shared H100.", "rev-vdW-DF2 relaxation of a slab in our DFT code, 4 runs (120 atoms): 61 to 103 s each on 16 vCPUs (AMD EPYC).", "rev-vdW-DF2 single point on a slab in our DFT code, with a search for lower electronic states, 4 runs (120 to 141 atoms): 41 to 1,170 s each on 16 vCPUs (AMD EPYC).", "a search for a fragment's poses with the learned potential PET-MAD (121 atoms): 1,165 s on 16 vCPUs (AMD EPYC).", "a search for a step's saddles with the learned potential PET-MAD, 2 runs (121 to 141 atoms): 2,689 to 3,984 s each on 16 vCPUs (AMD EPYC, Intel Xeon).", "a search for a fragment's poses among spectators with the learned potential PET-MAD (141 atoms): 1,636 s on 16 vCPUs (Intel Xeon).", "rev-vdW-DF2 search for a saddle and its ends in our DFT code, with the learned potential PET-MAD choosing the steps (141 atoms): 5,226 s on 16 vCPUs (AMD EPYC).", "r²SCAN+rVV10 single point on a slab in our DFT code, with a search for lower electronic states, 2 runs (120 to 141 atoms): 307 to 507 s each on 16 vCPUs (AMD EPYC).", "optB88-vdW single point on a slab in our DFT code, with a search for lower electronic states, 2 runs (120 to 141 atoms): 83 to 135 s each on 16 vCPUs (AMD EPYC).", "RPBE single point on a slab in our DFT code, with a search for lower electronic states, 2 runs (120 to 141 atoms): 66 to 280 s each on 16 vCPUs (AMD EPYC, Intel Xeon).", "rev-vdW-DF2 force constants of an adsorbate by finite differences in our DFT code, 4 runs (141 atoms): 1,379 to 2,952 s each on 16 vCPUs (AMD EPYC, Intel Xeon)."]}